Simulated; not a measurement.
{"formula": "KScCl4", "space_group": "Pbcn", "property": "relaxed structure and formation energy", "method": {"name": "r²SCAN+rVV10", "program": "dft"}, "notes": ["A learned potential took the relaxation's first steps, and DFT finished it. No distortion of lower symmetry was looked for, except any that an order of spins or orbitals brings, so the crystal may be unstable against one.", "The hull is built from a list of measured and predicted phases of these elements, in the same method. Most of those were relaxed by a learned potential and then loosely by DFT, which in a few left the potential's cell as it was.", "In our tests the cohesive energies of 22 transition metals missed by 0.4 eV per atom on average, and a compound carries its elements' errors in proportion.", "A label such as Cl1 counts that element's sites, in the structure's order.", "The formation energy is relative to bcc K, hcp Sc (ferromagnetic in r²SCAN+rVV10, unlike the real metal; the moments lower that metal by about 40 meV per Sc atom) and Cl₂ molecules.", "Our list of phases has no other structure of this formula, so none was compared.", "The gap of a halide in r²SCAN+rVV10 is typically 25 to 35% too narrow, by our tests."], "values": {"formation_energy_eV_per_atom": -2.455, "energy_above_hull_meV_per_atom": 15, "cohesive_energy_eV_per_atom": 4.19, "band_gap_eV": 4.4, "gap_is_direct": true, "least_direct_gap_eV": 4.4, "density_g_per_cm3": 2.1, "volume_Å3_per_atom": 29.73, "magnetic_order": "none", "dimensions_of_bonding": 3, "is_polar": false, "nearest_neighbours_Å": {"Sc–Cl": 2.4, "K–Cl": 3.05}, "neighbours": {"K": "6 Cl (2 at 3.05, 2 at 3.10 and 2 at 3.12 Å) [KCl₆ octahedron, angles 68 to 99°]", "Sc": "6 Cl (2 at 2.40, 2 at 2.52 and 2 at 2.58 Å) [ScCl₆ octahedron, angles 80 to 100°]", "Cl1": "2 Sc at 2.52 and 2.58 Å (100° apart) and 1 K at 3.12 Å", "Cl2": "1 Sc at 2.40 Å and 2 K at 3.05 and 3.10 Å"}, "shortest_distances_of_other_pairs_Å": {"Sc–Sc": 3.89}, "lowest_mixture_of_other_formulas": [{"formula": "K3ScCl6", "space_group": "P2_1/c", "share_of_atoms": 0.556, "formation_energy_eV_per_atom": -2.438, "structure_is_from": "the Materials Project"}, {"formula": "ScCl3", "space_group": "R-3", "share_of_atoms": 0.444, "formation_energy_eV_per_atom": -2.51, "structure_is_from": "the Materials Project"}], "energy_above_that_mixture_meV_per_atom": 15}, "structure": {"cell": {"a": 6.777, "b": 16.416, "c": 6.412}, "sites": [["K", "4c", 0, 0.1748, 0.25], ["Sc", "4c", 0, 0.433, 0.25], ["Cl", "8d", 0.2037, 0.4538, 0.5737], ["Cl", "8d", 0.2278, 0.3317, 0.1285]], "relaxed_in": "r²SCAN+rVV10", "before_relaxation": {"source": "a guess, made by putting other elements into another crystal's structure, and relaxing or resizing it with learned potentials", "space_group": "Pbcn", "cell": {"a": 6.885, "b": 16.682, "c": 6.475}, "sites": [["K", "4c", 0, 0.1773, 0.25], ["Sc", "4c", 0, 0.4349, 0.25], ["Cl", "8d", 0.1998, 0.4533, 0.5735], ["Cl", "8d", 0.2241, 0.3348, 0.1285]]}}, "notes_on_the_results": {"notes": ["Through its 6 Cl, Sc shares edges with 2 Sc. That count leaves out K.", "The relaxed crystal is itself among the listed phases, one built by analogy with a form of NaScCl₄.", "No moments survive from a start with parallel spins.", "The band gap is direct, at Γ."], "on_the_method": {"known_error": "On compounds with a large volume per atom in our tests, it missed measured formation enthalpies by 0.06 eV per atom and volumes by 1.7% on average. Its competing phases and elements may have used any of our builds. Put on one zero, their energies agreed within 0.13 meV per atom in nine of ten, but about one magnetic run in fifty ended in another state."}}, "run_times": {"relaxation_and_ground_state": ["The learned potential PET-MAD, first guess at the structure, which DFT may not use (24 atoms): 11 s on 4 vCPUs (Intel Xeon).", "r²SCAN+rVV10 single point, 2 runs (24 atoms): 7 s (60 k-points) and 15 s (18 k-points, spin-polarised) on 16 vCPUs.", "r²SCAN+rVV10 relaxation (24 atoms, 18 k-points, 7 steps): 16 s on 16 vCPUs (Intel Xeon).", "r²SCAN+rVV10 single point with band energies, 2 runs (24 atoms, 18 k-points): 6 s (bands at 4 k-points) and 11 s (bands at 36 k-points) on 16 vCPUs.", "Together these used 15 vCPU-minutes."]}}